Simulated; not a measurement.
{"fragment": "Ir(EtCp)(cod)", "formula": "IrC15H21", "covered_by": "(EtCp)*, 2 in the cell, or 1.1 a nm²", "abbreviations": {"EtCp": "ethylcyclopentadienyl, C7H9", "cod": "1,5-cyclooctadiene, C8H12"}, "face": "Ir(211)", "about": "Part of a network of reactions for the thermal atomic layer deposition of Ir on itself. The slab was cut from the crystal at rev-vdW-DF2's lattice (a = 3.859 Å), and is 8.5 Å thick, with its lowest 50% of atoms held. It has (111) terraces three atoms wide, between (100) steps. In rev-vdW-DF2's tests of this slab with Cl, CO and an adatom, a finer k-mesh than the energies' moved an energy of adsorption by up to 0.008 eV (0.4%), a wider cell (where the site was the same) by 0.009 eV (0.5%), and more held layers by 0.02 eV (1.2%), where the percentages are of those energies' mean size.", "method": "Plane-wave PAW DFT in our DFT code. rev-vdW-DF2 made the structures and vibrations, from starts that learned potentials proposed, and r²SCAN+rVV10, optB88-vdW and RPBE are single points on those structures. optB88-vdW is close kin to rev-vdW-DF2, so their agreement shows little. RPBE has no dispersion, so it binds large fragments too weakly, to the slab and to each other. A star marks what is adsorbed. Energies are electronic, with no zero-point energy unless they say so. PET-MAD ran with D3 dispersion. The slab is Ir120, with its lowest 60 atoms held, in a cell of 1.82 nm² by 30 Å, with a dipole correction. Its k-mesh is 2×2 shifted for structures and 2×2 shifted for energies, which are extrapolated from a Gaussian smearing of 0.2 eV. Each energy had a search for lower electronic states. rev-vdW-DF2's also tested for a magnet, and the other methods have spin only where it found one. In a bond or a structure the slab's atoms are marked (s) and the layer's (l), and z is from the slab's highest atom under the layer alone. Atoms count as bonded within 1.22 times the sum of their covalent radii plus 0.1 Å, and hollows of different stacking aren't told apart. Wavenumbers are with the slab held still, so by the reduced mass the stretch of a bond to one of its atoms is too low, by up to about half where that atom is much the lighter. The layer is held still too, so the stretch of a heavy atom's bond to one of its light atoms can be several times too low. The layer's copies are spectators, and whatever the equation names is added to them. Every structure has that same count, which stay whole on the slab but are arranged anew, and its energy is taken against the layer alone, as its own search arranged it, which needn't be the lowest way. What is added can squeeze the spectators into the rest of a small cell, which can cost more than on a wide face at this coverage. Only a metal atom that is added, bare or in a complex, may bond to spectators, and not if one of its ligands is their like. Any other bond to one counts as another species, and so as another step. Whether such a layer would form, or last at a process's temperature, isn't tested here.", "the_layer_alone_in_rev-vdW-DF2": {"copies_by_their_bonds": {"C to 1 Ir (×5)": 2}}, "known_errors": ["Against 9 binding energies of H, O and small molecules on Ru, Rh and Ir, derived from measurements, the mean absolute error was 0.33 eV (29% of the mean size) in rev-vdW-DF2, 0.49 (43%) in r²SCAN+rVV10, 0.33 (29%) in optB88-vdW and 0.29 (25%) in RPBE. In rev-vdW-DF2, all of them were too strong. RPBE's error is mostly that of NH₃ and two alkanes, which it binds too weakly or not at all. In rev-vdW-DF2, 7 differences between them of over 0.2 eV (0.61 on average) were 25% off, and 100% had the right sign. So rev-vdW-DF2 missed our pass mark (0.2 eV and 25%, with differences under 50% off and 85% right in sign). Trends between faces are barely tested. No measured case had a halogen, a precursor or a large ligand, or was on Mo or a compound.", "In all 26 whole reactions that were checked against tabulated enthalpies (of metal halides, carbonyls and RuO₄), all four methods put the way from the gaseous precursor to the film too far uphill, by a mean 1.6 to 1.9 eV a molecule (47% to 57% of the mean size). Their spread doesn't show this error, and how it's shared among the steps is unknown.", "That check is of clean faces. Among spectators only two values were checked, water's binding among O on Ru and CO's barrier to burning among O on Rh (with 0.44 of a layer, against the measured 0.5), and the mean absolute error was 0.18 eV (20% of the mean size) in rev-vdW-DF2, 0.33 (37%) in r²SCAN+rVV10, 0.18 (21%) in optB88-vdW and 0.27 (30%) in RPBE. These are too few for a pass.", "A lower arrangement may exist. A fragment that is no step's reactant has seldom had such a start.", "Of 161 random states and tops on covered faces, a search twice as long from another seed found one lower by over 0.1 eV for 29 (18%), by 1.12 eV at most, and only a higher one for 25. It found one for 1 of the 2 that had none.", "In 14 random cases with no spin in the narrower cells, VASP's r²SCAN+rVV10 gave the saddles' heights over their two ends within 0.008 eV of this program's on average (1.0% of their mean size), and 0.04 eV at worst."], "search": "The learned potential PET-MAD relaxed 56 starts, and then 32 changes to the lowest. The starts brought the free molecule down onto the layer or into a hole in it, or took its poses from the clean face, so a lower form may lie behind a barrier. One more had DFT's state on the clean face, held while the spectators settled. Some were set aside, as it broke up (1 start). Another learned potential relaxed the lowest again. DFT relaxed 7 of the proposed structures.", "reaction": "Ir(EtCp)(cod)(g) → Ir(EtCp)(cod)*", "its_energy_eV": {"covered": {"rev-vdW-DF2": -3.69, "r²SCAN+rVV10": -4.45, "optB88-vdW": -3.56, "RPBE": 0.41, "range": "4.86 eV, 161% of their mean size (0.89 eV without RPBE)", "signs": "differ, but only by RPBE's"}, "clean": {"rev-vdW-DF2": -4.35, "r²SCAN+rVV10": -5.14, "optB88-vdW": -4.16, "RPBE": -0.61}}, "rise_from_the_clean_face_eV": {"rev-vdW-DF2": 0.66, "r²SCAN+rVV10": 0.7, "optB88-vdW": 0.6, "RPBE": 1.02, "range": "0.42 eV, 56% of their mean size (0.10 eV without RPBE)", "signs": "agree"}, "in_rev-vdW-DF2": {"bonded": "Ir to 5 Ir; C to 1 Ir (×5)", "bonded_on_the_clean_face": "Ir to 5 Ir; C to 1 Ir (×5)", "bonds_to_the_slab_Å": {"Ir1–Ir(s)": [2.7, 2.72, 2.73, 2.75, 2.85], "C9–Ir(s)": [2.06], "C10–Ir(s)": [2.19], "C12–Ir(s)": [2.15], "C16–Ir(s)": [2.22], "C30–Ir(s)": [2.14]}, "own_bonds_Å": {"C2–C6": 1.52, "C6–C9": 1.53, "C9–C10": 1.51, "C10–C12": 1.5, "Ir1–C14": 2.15, "C12–C14": 1.53, "C9–C16": 1.5, "C14–C16": 1.51, "Ir1–C18": 2.19, "Ir1–C20": 2.2, "C18–C20": 1.42, "C20–C22": 1.52, "C22–C25": 1.54, "Ir1–C28": 2.21, "C25–C28": 1.54, "C28–C30": 1.5, "C30–C32": 1.51, "C18–C35": 1.51, "C32–C35": 1.54}, "bader_charge_e": -0.34, "bader_charges_e": {"Ir1": 0.31, "C2": 0.01, "C6": 0.06, "C9": -0.1, "C10": -0.09, "C12": -0.09, "C14": -0.09, "C16": -0.1, "C18": -0.1, "C20": -0.08, "C22": 0.05, "C25": 0.04, "C28": -0.09, "C30": -0.09, "C32": 0.04, "C35": 0.03}, "work_function_eV": {"the_layer_alone": 4.48, "with_it": 3.88}, "wavenumbers_cm-1": "74 80 85 101 112 126 132 140 164 172 198 208 231 243 267 294 297 326 340 349 370 401 428 435 468 493 532 567 588 615 635 689 699 726 757 770 775 795 813 838 848 851 860 898 908 930 936 943 949 964 975 987 997 1002 1015 1018 1042 1047 1058 1078 1086 1110 1141 1154 1166 1177 1180 1195 1211 1220 1232 1236 1253 1275 1285 1291 1295 1311 1315 1316 1323 1346 1388 1396 1412 1413 1427 1430 1436 1449 2604 2690 2829 2844 2856 2873 2879 2892 2898 2902 2915 2934 2940 2947 2955 2959 2969 3001 3007 3020 3026", "to_the_nearest_spectators_Å": ["H19–H(l) 2.21", "H13–C(l) 2.36"], "structure_Å": "Ir1 0.00 0.00 0.91; C2 0.10 -6.49 2.66; H3 -0.65 -7.05 2.03; H4 1.10 -6.63 2.22; H5 0.08 -7.00 3.63; C6 -0.29 -5.02 2.78; H7 0.34 -4.55 3.56; H8 -1.33 -4.95 3.15; C9 -0.16 -4.17 1.52; C10 1.20 -4.06 0.88; H11 1.87 -4.91 1.13; C12 1.78 -2.70 1.15; H13 2.63 -2.76 1.84; C14 0.64 -1.87 1.76; H15 0.90 -1.64 2.81; C16 -0.59 -2.74 1.70; H17 -1.30 -2.64 2.53; C18 0.44 1.94 1.84; H19 1.15 2.43 1.14; C20 1.04 0.92 2.62; H21 2.11 0.75 2.47; C22 0.49 0.59 4.00; H23 0.41 1.53 4.57; H24 1.20 -0.04 4.55; C25 -0.88 -0.12 3.91; H26 -0.75 -1.18 4.16; H27 -1.58 0.28 4.66; C28 -1.53 -0.05 2.52; H29 -2.13 -0.96 2.37; C30 -2.42 1.09 2.16; H31 -3.48 0.89 2.41; C32 -1.99 2.42 2.76; H33 -2.75 3.20 2.54; H34 -1.98 2.31 3.86; C35 -0.62 2.92 2.27; H36 -0.80 3.58 1.39; H37 -0.18 3.57 3.05; Ir(s) -0.15 1.31 -1.44; Ir(s) 0.40 -1.35 -1.43; Ir(s) 2.30 0.39 -0.72; Ir(s) -1.77 -1.91 0.02; Ir(s) -2.41 0.90 0.03; Ir(s) -1.39 -4.57 -0.08; Ir(s) 0.95 -4.08 -1.29; Ir(s) 2.79 -2.26 -0.69; H(l) 2.43 3.84 2.26; C(l) 4.97 -2.57 2.07"}, "doubts": ["Some of these results are doubtful; see the notes after them."], "notes_on_the_results": {"doubts": ["Ir(EtCp)(cod)* has a ring that lies on the surface, and holds its Ir by only one carbon, so it's well on the way to splitting.", "Ir(EtCp)(cod)* on the clean face has a ring that lies on the slab, and holds its Ir by only one carbon, so it's well on the way to splitting."]}, "run_times": ["a search for a fragment's layers with the learned potential PET-MAD (280 atoms): 9,107 s on 16 vCPUs (Intel Xeon).", "anneals by molecular dynamics, and relaxations with a learned potential, and not DFT (152 atoms): 111 s on one shared H100.", "relaxations with a learned potential, and not DFT, 2 runs (152 to 189 atoms): 2 s each on one shared H100.", "rev-vdW-DF2 relaxation of a slab in our DFT code, 12 runs (152 to 189 atoms): 386 to 3,542 s each on 16 vCPUs (AMD EPYC, Intel Xeon).", "rev-vdW-DF2 single point on a slab in our DFT code, with a search for lower electronic states, 3 runs (152 to 189 atoms): 108 to 1,218 s each on 16 vCPUs (AMD EPYC, Intel Xeon).", "a search for a fragment's poses with the learned potential PET-MAD (157 atoms): 911 s on 16 vCPUs (AMD EPYC).", "a search for a fragment's poses among spectators with the learned potential PET-MAD (189 atoms): 1,173 s on 16 vCPUs (Intel Xeon).", "a search for spectators' places around a held fragment with the learned potential PET-MAD (189 atoms): 463 s on 16 vCPUs (Intel Xeon).", "r²SCAN+rVV10 single point on a slab in our DFT code, with a search for lower electronic states, 2 runs (152 to 189 atoms): 693 to 748 s each on 16 vCPUs (Intel Xeon).", "optB88-vdW single point on a slab in our DFT code, with a search for lower electronic states, 2 runs (152 to 189 atoms): 112 to 375 s each on 16 vCPUs (AMD EPYC, Intel Xeon).", "RPBE single point on a slab in our DFT code, with a search for lower electronic states, 2 runs (152 to 189 atoms): 108 to 109 s each on 16 vCPUs (AMD EPYC).", "rev-vdW-DF2 force constants of an adsorbate by finite differences in our DFT code, 7 runs (189 atoms): 1,780 to 4,214 s each on 16 vCPUs (AMD EPYC, Intel Xeon)."]}